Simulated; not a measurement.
{"formula": "SiC", "space_group": "P6_3mc", "property": "Bader charges", "method": {"name": "r²SCAN, with Bader's analysis of the density", "program": "our DFT code", "known_error": "In our tests on over 100 crystals, our DFT code's and VASP's mean charges of an element differed by 0.01 e in the median, and by about 0.3 e at most, in perchlorates, where our DFT code's match a calculation with all the electrons."}, "notes": ["A Bader charge is not an oxidation state: in a salt it's usually smaller, and in an alloy it also counts how the atoms share the space.", "Our own script averages the atoms' charges, and gives any maximum of the density on a bond between two like atoms of a non-metal or metalloid to those atoms.", "The remaining notes are on the crystal's structure and ground state.", "The gap in r²SCAN is typically 20 to 30% too narrow, by our tests."], "caution": "The crystal's structure or ground state is in some doubt; see the notes after the results.", "values": {"mean_charges_e": {"Si": 2.88, "C": -2.88}, "mean_basin_volumes_Å3": {"Si": 4.3, "C": 16.4}}, "structure": {"cell": {"a": 3.075, "c": 5.048}, "sites": [["Si", "2b", "1/3", "2/3", 0], ["C", "2b", "1/3", "2/3", 0.3758]], "relaxed_in": "r²SCAN", "starting_structure": "a measured one from the Crystallography Open Database"}, "ground_state": {"method": "r²SCAN", "program": "our DFT code", "energy_above_hull_meV_per_atom": 0, "magnetic_order": "none"}, "notes_on_the_results": {"notes": ["The remaining notes are on the crystal's structure and ground state.", "Another structure of this formula is level with the crystal within the error of its estimate. The estimate rests on a stored DFT result in VASP's r²SCAN, shifted by a fit to the scale of our DFT code's r²SCAN. Only the shift depends on a structure that a learned potential relaxed."]}, "run_times": {"this_property": ["Our DFT code, r²SCAN single point with Bader charges (4 atoms, 1,152 k-points): 5 s on 4 vCPUs (Intel Xeon)."]}}